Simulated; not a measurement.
{"formula": "Rb3CoRh2Se6", "space_group": "C2/m", "property": "Bader charges", "method": {"name": "r²SCAN, with Bader's analysis of the density", "program": "our DFT code", "known_error": "In our tests on over 100 crystals, our DFT code's and VASP's mean charges of an element differed by 0.01 e in the median, and by about 0.3 e at most, in perchlorates, where our DFT code's match a calculation with all the electrons."}, "notes": ["A Bader charge is not an oxidation state: in a salt it's usually smaller, and in an alloy it also counts how the atoms share the space.", "Our own script averages the atoms' charges, and gives any maximum of the density on a bond between two like atoms of a non-metal or metalloid to those atoms."], "values": {"mean_charges_e": {"Rb": 0.76, "Co": 0.66, "Rh": 0.36, "Se": -0.61}, "mean_basin_volumes_Å3": {"Rb": 26.2, "Co": 11.2, "Rh": 16.6, "Se": 26.6}}, "structure": {"cell": {"a": 6.618, "b": 11.461, "c": 7.769, "beta": 106.5}, "sites": [["Rb", "2a", 0, 0, 0], ["Rb", "4g", 0, 0.3299, 0], ["Co", "2d", 0, 0.5, 0.5], ["Rh", "4h", 0, 0.1666, 0.5], ["Se", "4i", 0.2288, 0, 0.6615], ["Se", "8j", 0.216, 0.3375, 0.6603]], "relaxed_in": "r²SCAN", "starting_structure": "a calculated one from the Alexandria database"}, "ground_state": {"method": "r²SCAN", "program": "our DFT code", "energy_above_hull_meV_per_atom": 47, "magnetic_order": "none"}, "notes_on_the_results": {"notes": ["The remaining notes are on the crystal's structure and ground state.", "At its size, the gap in r²SCAN is typically 20 to 40% too narrow, by our tests, and can be under half the real one."]}, "run_times": {"this_property": ["Our DFT code, r²SCAN single point with Bader charges (12 atoms, 180 k-points): 24 s on 16 vCPUs (Intel Xeon)."]}}